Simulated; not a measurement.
{"formula": "Ba3Ge4P6", "space_group": "P2_1/m", "property": "refractive index and optical absorption", "method": {"name": "r²SCAN+rVV10 by independent particles, moved to HSE06's gap, without excitons, local fields, phonons or spin–orbit coupling", "program": "dft", "known_error": "In our tests on 54 crystals with direct gaps over 1.2 eV, it missed the refractive index measured below the gap by 3% on average, while Abbe numbers were about a quarter too high, and absorption near the edge was often only half the measured."}, "notes": ["The onsets share the error of HSE06's gap. In our tests on 150 semiconductors to which it gave 1 to 4 eV, HSE06 missed the measured gap by 0.3 eV on average, and was up to about 1 eV too narrow in ionic ones.", "Coordinates of k are in the reciprocal axes of the conventional cell."], "caution": "Some of these results are doubtful; see the notes after them.", "structure": {"cell": {"a": 7.689, "b": 7.358, "c": 11.734, "beta": 99.46}, "sites": [["Ba", "2e", 0.0029, 0.25, 0.0135], ["Ba", "2e", 0.4131, 0.25, 0.6491], ["Ba", "2e", 0.9072, 0.25, 0.6364], ["Ge", "2e", 0.3203, 0.25, 0.301], ["Ge", "2e", 0.8303, 0.25, 0.3018], ["Ge", "4f", 0.4763, 0.5745, 0.9063], ["P", "2e", 0.1068, 0.25, 0.4228], ["P", "2e", 0.6035, 0.25, 0.4187], ["P", "4f", 0.197, 0.007, 0.816], ["P", "4f", 0.2888, 0.5067, 0.1832]], "relaxed_in": "r²SCAN+rVV10", "starting_structure": "a guess, made by putting other elements into another crystal's structure, and relaxing or resizing it with learned potentials"}, "values": {"refractive_index_at_long_wavelengths": 3.08, "electronic_permittivity": 9.51, "refractive_index_at_589_nm": 3.66, "refractive_index_at_589_nm_by_polarisation": {"perpendicular to the ab plane": 3.62, "along a": 3.65, "along b": 3.69}, "birefringence_at_long_wavelengths": 0.139, "birefringence_at_589_nm": 0.067, "abbe_number": null, "onset_of_direct_absorption_at_1_per_μm_eV": 1.86, "onset_above_band_gap_eV": 0.75, "onset_of_direct_absorption_at_10_per_μm_eV": 2.54, "direct_absorption_at_589_nm_per_μm": 4.4, "efficiency_of_an_ideal_solar_cell_0.5_μm_thick_by_direct_absorption_percent": 14.6}, "ground_state": {"method": "r²SCAN+rVV10", "program": "dft", "energy_above_hull_meV_per_atom": 13, "magnetic_order": "none"}, "notes_on_the_results": {"notes": ["Every transition is moved up by 0.41 eV, which makes the least direct gap 1.12 eV, as in HSE06. That is also its band gap.", "The transition across r²SCAN+rVV10's least direct gap, at the zone-boundary point k = (0, 0, 0.5), is forbidden or nearly so: its Kane energy 2|p|²/m is under 0.01 eV. The first transition at that point whose mean Kane energy is 1 eV or more lies 1.28 eV higher.", "Direct absorption that is under 1 per μm, but can still matter in a thick piece, begins at the least direct gap of 1.12 eV.", "Some polarisation reaches 1 per μm at 1.83 eV, and at 1.92 eV all of them do, a spread of 0.08 eV. The first polarisation lies at 5° from a and the last nearly perpendicular to the ab plane, 81° apart.", "Up to 8 eV, the mean ε₂, smoothed, has a peak of 15 at 5.1 eV.", "Light of 589 nm lies above the direct gap, so the index there is the real part of a complex one, which we haven't tested and which can change fast with the wavelength. The mean index rises by 0.4396 from 656 to 486 nm, for an Abbe number of 6.0, which doesn't count, since the crystal absorbs at or near those wavelengths.", "Sunlight (AM1.5G) offers 43.9 mA/cm² above the band gap of 1.12 eV, of which a film 500 nm thick on a mirror, with no reflection at its front, absorbs 19.8. With only the radiative loss of a perfect absorber with that gap, a film's efficiency would be 14.6%.", "The remaining notes are on the crystal's structure and ground state.", "At its size, the gap in r²SCAN+rVV10 is typically 20 to 40% too narrow, by our tests, and can be under half the real one."]}, "run_times": {"this_property": ["HSE06 single point with band energies (26 atoms, 24 k-points, bands at 5 k-points): 52 s on 32 vCPUs (AMD EPYC).", "r²SCAN+rVV10 single point with independent-particle optics, 2 runs (26 atoms, 48 k-points): 37 s (1 k-point for the optics, 69 empty bands) and 23 min (149 empty bands) on 16 vCPUs (AMD EPYC).", "Together these used 6.6 vCPU-hours."]}}